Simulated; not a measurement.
{"formula": "CaEu(CN2)Cl2", "space_group": "Cm", "property": "magnetic ground state among collinear orders", "method": {"name": "r²SCAN", "program": "dft", "known_error": "On compounds whose moments are Eu's in our tests, it told rightly whether a magnet has a net moment or is an antiferromagnet in 40 of 65, gave a net moment to 25 of the 51 antiferromagnets, and gave moments to all 6 that have no magnetic order. Its competing phases and elements may have used any of our builds. Put on one zero, their energies agreed within 0.13 meV per atom in nine of ten, but about one magnetic run in fifty ended in another state."}, "notes": ["The moments are spins alone, and a site's is that within a sphere whose radius is about 0.4 of its atom's shortest bond.", "r²SCAN can make the volume of a compound of divalent Eu 5% too small.", "r²SCAN puts europium's filled 4f states too high, so the real gap may be much wider than r²SCAN's."], "caution": "Some of these results are doubtful; see the notes after them.", "values": {"magnetic_order": "ferromagnetic", "kind_of_order_is_decided_in_this_method": false, "net_moment_μB_per_formula_unit": 7.0, "magnetisation_T": 0.6, "site_moments_μB": {"Eu": 6.77}, "list_of_orders": [{"order": "parallel spins", "energy_meV_per_magnetic_atom": 0}, {"order": "spins opposed in none of the Eu–Eu pairs at 4.08 Å, none at 5.16 Å and all at 7.08 Å", "energy_meV_per_magnetic_atom": 0.2}, {"order": "spins opposed in none of the Eu–Eu pairs at 4.08 Å, half at 5.16 Å and none at 7.08 Å", "energy_meV_per_magnetic_atom": 1.4}, {"order": "spins opposed in none of the Eu–Eu pairs at 4.08 Å, all at 5.16 Å and none at 7.08 Å", "energy_meV_per_magnetic_atom": 2.8}, {"order": "spins opposed in all of the Eu–Eu pairs at 4.08 Å, half at 5.16 Å and none at 7.08 Å", "energy_meV_per_magnetic_atom": 5.7}]}, "structure": {"cell": {"a": 9.488, "b": 4.083, "c": 7.085, "beta": 98.25}, "sites": [["Ca", "2a", 0, 0, 0], ["Eu", "2a", 0.3684, 0, 0.5429], ["C", "2a", 0.6865, 0, 0.7836], ["N", "2a", 0.5693, 0, 0.8384], ["N", "2a", 0.8038, 0, 0.7294], ["Cl", "2a", 0.059, 0, 0.4143], ["Cl", "2a", 0.3149, 0, 0.1194]], "relaxed_in": "r²SCAN", "starting_structure": "a calculated one from the Open Quantum Materials Database"}, "ground_state": {"method": "r²SCAN", "program": "dft", "energy_above_hull_meV_per_atom": 6}, "notes_on_the_results": {"notes": ["By their coarse meshes of k-points, the list's energies can be several meV off.", "The magnetic order is undecided, since the lowest states are too close to rank with confidence. One of them has opposed spins and no net moment, and the values are for another.", "This is the lowest state found from seven collinear starts. The list's distances and energies, per Eu, are from rougher runs with fewer k-points, on the structure relaxed from parallel spins. With the full k-points, and relaxed only where that promised a gain, the best other state lies 0.2 meV per Eu higher. The gap depends on the order: in r²SCAN and on the same k-points, another state, with opposed spins and no net moment, has a gap that is 0.09 eV wider. The list leaves out further states, from +2.9 up."]}}